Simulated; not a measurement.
{"formula": "Zr5Pb3S", "space_group": "P6_3/mcm", "property": "Bader charges", "method": {"name": "r²SCAN, with Bader's analysis of the density", "program": "our DFT code", "known_error": "In our tests on over 100 crystals, our DFT code's and VASP's mean charges of an element differed by 0.01 e in the median, and by about 0.3 e at most, in perchlorates, where our DFT code's match a calculation with all the electrons."}, "notes": ["Sites are numbered by element in the order of the structure's list, and are given only where an element's atoms differ by 0.05 e or more.", "A Bader charge is not an oxidation state: in a salt it's usually smaller, and in an alloy it also counts how the atoms share the space.", "Our own script averages the atoms' charges, and gives any maximum of the density on a bond between two like atoms of a non-metal or metalloid to those atoms.", "Electrons between the atoms, as in an electride, count as an atom's unless the density has a maximum there.", "The values leave out spin–orbit coupling."], "values": {"mean_charges_e": {"Zr": 1.23, "Pb": -1.54, "S": -1.5}, "charges_of_unlike_sites_e": {"Zr1": 1.04, "Zr2": 1.35}, "mean_basin_volumes_Å3": {"Zr": 16.9, "Pb": 30.5, "S": 20.1}}, "structure": {"cell": {"a": 8.649, "c": 6.06}, "sites": [["Zr", "4d", "1/3", "2/3", 0], ["Zr", "6g", 0.2492, 0, 0.25], ["Pb", "6g", 0.6011, 0, 0.25], ["S", "2b", 0, 0, 0]], "relaxed_in": "r²SCAN", "starting_structure": "a calculated one from the Open Quantum Materials Database"}, "ground_state": {"method": "r²SCAN", "program": "our DFT code", "energy_above_hull_meV_per_atom": 0, "magnetic_order": "none"}, "run_times": {"this_property": ["Our DFT code, r²SCAN single point with Bader charges (18 atoms, 288 k-points): 18 s on 16 vCPUs (AMD EPYC)."]}}